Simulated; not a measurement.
{"formula": "LiCuMn2O6", "space_group": "Cm", "property": "altermagnetism and spin splitting", "method": {"name": "r²SCAN+U (U = 3 eV on Cu and 1.7 eV on Mn)", "program": "dft", "known_error": "Its classing of a given order agreed with a second analysis for all 137 antiferromagnets in our tests, so it is as sure as the calculated order and structure."}, "notes": ["These values belong to the calculated collinear order, which may well not be the real one, and another order would have others.", "The remaining notes are on the crystal's structure and ground state.", "In our tests on oxides, the gap in r²SCAN with a U missed measured ones by 0.5 eV on average, and was about as often too wide as too narrow.", "r²SCAN+U can choose the wrong magnetic order, or give one to a crystal that really has none."], "structure": {"cell": {"a": 15.979, "b": 2.779, "c": 5.671, "beta": 106.85}, "sites": [["Li", "2a", 0, 0, 0], ["Cu", "2a", 0.2949, 0, 0.4508], ["Mn", "2a", 0.6192, 0, 0.4118], ["Mn", "2a", 0.9746, 0, 0.5123], ["O", "2a", 0.0979, 0, 0.6204], ["O", "2a", 0.1228, 0, 0.2028], ["O", "2a", 0.4654, 0, 0.7237], ["O", "2a", 0.4909, 0, 0.2929], ["O", "2a", 0.7408, 0, 0.563], ["O", "2a", 0.8516, 0, 0.348]], "relaxed_in": "r²SCAN+U (U = 3 eV on Cu and 1.7 eV on Mn)", "starting_structure": "a calculated one from the Alexandria database"}, "values": {"is_altermagnet": false, "largest_spin_moment_within_a_sphere_μB": 2.54}, "ground_state": {"method": "r²SCAN+U", "program": "dft", "energy_above_hull_meV_per_atom": 108, "magnetic_order": "antiferromagnetic"}, "notes_on_the_results": {"notes": ["In the calculated order, spins are opposed in all of the Mn1–Mn1 pairs at 2.78 Å and in all of the Mn2–Mn2 pairs at 2.78 Å. An element's sites are numbered as they come in the structure. The real crystal's pattern can be another.", "It isn't an altermagnet, since a translation takes one spin's atoms to the other's, which makes the two spins' bands the same at every k-point. None of the orders that were searched is one."]}}